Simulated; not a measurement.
{"formula": "Cu2MgMn3O8", "space_group": "P4_332", "property": "orbital make-up of the electronic states", "method": {"name": "r²SCAN+U (U = 3 eV on Cu and 1.7 eV on Mn), with Löwdin's projections of the states", "program": "our DFT code", "known_error": "In our tests on eleven compounds of Cr to Ni, VASP's U, which acts on other orbitals than our DFT code's, gave the d states 1 to 9 points more of the valence edge, in one made the lowest empty state another band's, and moved the d states' centre up by up to 0.4 eV and the anion's p down by up to 0.6 in the five where those were compared, while another choice of orbitals often changes a share by 10 to 60% of itself."}, "notes": ["Our DFT code projects the states on free atoms' orbitals, made orthogonal by Löwdin's method, and our own script averages over energy, so counts and shares are approximate.", "A shell's centre is the mean energy of the middle 80% of its filled states, over all its element's atoms, and its marks are the means around their 10% and 90% points. Its count includes its share of the bonds, so a formally empty shell has one too.", "What a shell has below the lowest energy that is counted, as in the 2s bands of N, O and F, is left out, so its count can be short.", "Energies are from the valence-band top, and states are counted down to −12 eV. A shell may have gaps between its marks, so its centre is a mean and needn't be a level. Weight in a distant band can pull a mark far out, and the centre too.", "The U lowers the filled states of the shell that it acts on and raises the empty ones, so these figures depend on its size.", "The shares of the highest filled and the lowest empty state are means over any states that are degenerate with them. Those within 0.3 eV can differ, since a flatter band nearby can outweigh that state.", "The rest of the states lies in shells that aren't named, such as most elements' outer s, or in no orbital, as between the atoms. Most metals' empty p shells aren't projected on, so their neighbours' counts and shares take in part of that weight.", "The remaining notes are on the crystal's structure and ground state.", "In our tests on oxides, the gap in r²SCAN with a U missed measured ones by 0.5 eV on average, and was about as often too wide as too narrow.", "r²SCAN+U can choose the wrong magnetic order, or give one to a crystal that really has none."], "structure": {"cell": {"a": 8.298}, "sites": [["Cu", "8c", 0.5068, 0.5068, 0.5068], ["Mg", "4a", 0.125, 0.125, 0.125], ["Mn", "12d", 0.125, 0.6195, 0.6305], ["O", "8c", 0.3652, 0.3652, 0.3652], ["O", "24e", 0.0981, 0.8768, 0.1059]], "relaxed_in": "r²SCAN+U (U = 3 eV on Cu and 1.7 eV on Mn)", "starting_structure": "a calculated one from the Materials Project"}, "values": {"filled_shells": {"Cu 3d": {"electrons_per_atom": 9.7, "centre_eV": -1.37, "lower_mark_eV": -4.1, "upper_mark_eV": -0.4}, "Mn 3d": {"electrons_per_atom": 4.8, "centre_eV": -5.04, "lower_mark_eV": -7.2, "upper_mark_eV": -2.3}, "O 2p": {"electrons_per_atom": 5.1, "centre_eV": -4.56, "lower_mark_eV": -6.7, "upper_mark_eV": -2.1}}, "shares_within_0.3_eV_of_the_valence_band_top_percent": {"Cu 3d": 65, "O 2p": 28, "Mn 3d": 4, "the rest": 3}, "shares_within_0.3_eV_of_the_conduction_band_bottom_percent": {"Mn 3d": 49, "O 2p": 33, "Cu 3d": 7, "the rest": 10}, "shares_of_the_highest_filled_state_percent": {"Cu 3d": 66, "O 2p": 31, "the rest": 2}, "shares_of_the_lowest_empty_state_percent": {"Mn 3d": 48, "O 2p": 27, "Cu 3d": 11, "the rest": 14}, "other_spins_edge_below_the_valence_band_top_eV": 0.29, "other_spins_edge_above_the_conduction_band_bottom_eV": 1.08, "top_and_bottom_have_opposite_spins": false}, "ground_state": {"method": "r²SCAN+U", "program": "our DFT code", "energy_above_hull_meV_per_atom": 1, "magnetic_order": "ferromagnetic"}, "run_times": {"this_property": ["Our DFT code, r²SCAN+U single point with density of states (56 atoms, 4×4×4 k-mesh, 7×7×7 k-mesh for the density of states, spin-polarised): 4.6 min on 16 vCPUs (AMD EPYC)."]}}